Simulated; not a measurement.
{"formula": "C18H28N2O9", "space_group": "C2", "property": "effective masses", "method": {"name": "r²SCAN+rVV10 without spin–orbit coupling or phonons, as the bare bands' conductivity masses, averaged over each edge's carriers at 300 K", "program": "The DFT code and BoltzTraP2 26.3.1"}, "notes": ["A carrier's mass is the harmonic mean over directions.", "The distance to the next band is the least at one k-point, among the states within 0.1 eV of the edge.", "A density-of-states mass gives the effective density of states at 300 K, and can lie under the conductivity mass where a band isn't parabolic.", "Values are capped at 50 mₑ. A heavier mass is only rough, and the interpolation's noise can make it far too light.", "Coordinates of k are in the reciprocal axes of the conventional cell.", "The remaining notes are on the crystal's structure and ground state.", "In a crystal of molecules, the gap in r²SCAN+rVV10 was typically 35 to 45% narrower than by G₀W₀ in our tests."], "values": {"electron_mass_mₑ": 6.4, "electron_masses_by_direction_mₑ": {"along b": 2.5, "along a": 17, "normal to the ab plane": "over 50"}, "electron_density_of_states_mass_mₑ": 7.7, "effective_density_of_conduction_states_at_300_K_per_cm3": 5.4e+20, "conduction_bottom_at": "near k = (0.33, 0, −0.33)", "distance_to_the_next_conduction_band_eV": 0.14, "hole_mass_mₑ": 8.1, "hole_masses_by_direction_mₑ": {"along b": 6.0, "at 7° from [10−1]": 8.5, "at 25° from [101]": 11}, "hole_density_of_states_mass_mₑ": 5.7, "effective_density_of_valence_states_at_300_K_per_cm3": 3.4e+20, "valence_top_at": "zone-boundary point k = (1, 0, −0.5)", "distance_to_the_next_valence_band_eV": 0.01}, "structure": {"cell": {"a": 9.983, "b": 7.096, "c": 13.832, "beta": 92.54}, "sites": [["C", "4c", 0.1153, 0, 0.3981], ["C", "4c", 0.1229, 0.652, 0.1385], ["C", "4c", 0.1181, 0.4484, 0.6441], ["C", "4c", 0.1524, 0.8469, 0.3426], ["C", "4c", 0.1551, 0.6011, 0.5881], ["C", "4c", 0.1736, 0.157, 0.742], ["C", "4c", 0.2114, 0.1281, 0.433], ["C", "4c", 0.2138, 0.3195, 0.6795], ["C", "4c", 0.2252, 0.1741, 0.8478], ["H", "4c", 0.0109, 0.0196, 0.4142], ["H", "4c", 0.0138, 0.4287, 0.6612], ["H", "4c", 0.0437, 0.0393, 0.046], ["H", "4c", 0.0643, 0.1466, 0.7416], ["H", "4c", 0.0763, 0.7484, 0.3159], ["H", "4c", 0.0844, 0.3882, 0.8769], ["H", "4c", 0.0798, 0.6999, 0.5609], ["H", "4c", 0.0989, 0.7611, 0.9134], ["H", "4c", 0.1789, 0.3179, 0.1614], ["H", "4c", 0.179, 0.064, 0.89], ["H", "4c", 0.1829, 0.2477, 0.4764], ["H", "4c", 0.2062, 0.3525, 0.9625], ["H", "4c", 0.2105, 0.0229, 0.7145], ["H", "4c", 0.2385, 0.4666, 0.8605], ["O", "2a", 0, 0.1252, 0], ["O", "4c", 0.0553, 0.7941, 0.1133], ["O", "4c", 0.0765, 0.4901, 0.1543], ["O", "4c", 0.1967, 0.743, 0.9325], ["O", "4c", 0.2468, 0.2135, 0.1613], ["N", "4c", 0.1852, 0.3566, 0.8891]], "relaxed_in": "r²SCAN+rVV10", "starting_structure": "a measured one from the Crystallography Open Database"}, "ground_state": {"method": "r²SCAN+rVV10", "program": "dft", "energy_above_hull_meV_per_atom": 223, "magnetic_order": "none"}, "notes_on_the_results": {"notes": ["Electrons, whose edge lies at a point near k = (0.33, 0, −0.33): 2.52 mₑ along b, 16.6 along a and 120 normal to the ab plane, with a harmonic mean of 6.44. Their density-of-states mass, with all bands and valleys, is 7.73 mₑ. At the edge's own wavevector, the next band lies 0.31 eV higher. Among the states within 0.1 eV of the edge, that vertical distance falls to about 0.14 eV."], "on_the_method": {"known_error": "We have no test on crystals of molecules or on bands as narrow as its electrons' and holes', whose masses depend strongly on the functional, and whose real carriers often hop as small polarons."}}, "run_times": {"this_property": ["r²SCAN+rVV10 single point with band energies, 5 runs (57 atoms, 24 k-points): from 8 s (bands at 1 k-point) to 2.8 min (bands at 320 k-points) on 16 vCPUs, summing to 5.9 min.", "BoltzTraP2, band interpolation and Boltzmann transport (57 atoms, 10 bands, 184 irreducible k-points): 3 s on 4 vCPUs (Intel Xeon).", "Together these used 94 vCPU-minutes."]}}